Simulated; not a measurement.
{"formula": "Ca2ScPaN4", "space_group": "P2/m", "property": "effective masses", "method": {"name": "r²SCAN without spin–orbit coupling or phonons, as the bare bands' conductivity masses, averaged over each edge's carriers at 300 K", "program": "The DFT code and BoltzTraP2 26.3.1", "known_error": "We have no test on f bands, whose masses depend strongly on the functional."}, "notes": ["A carrier's mass is the harmonic mean over directions.", "The distance to the next band is the least at one k-point, among the states within 0.1 eV of the edge.", "In reality an actinide's 5f bands are much changed by spin–orbit coupling and by correlation, which are left out, so the figures for any edge that is made of them are only a rough guide.", "Coordinates of k are in the reciprocal axes of the conventional cell.", "The remaining notes are on the crystal's structure and ground state.", "Few compounds of Pa have been made, so a missing competing phase is likelier than usual.", "The gap in r²SCAN is typically 20 to 30% too narrow, by our tests.", "With spin–orbit coupling a gap in r²SCAN is usually too narrow, so it needn't be nearer the real one than the gap without."], "values": {"electron_mass_mₑ": 0.56, "electron_masses_by_direction_mₑ": {"along [101]": 0.37, "along b": 0.45, "at 2° from [10−1]": 1.9}, "electron_density_of_states_mass_mₑ": 0.67, "effective_density_of_conduction_states_at_300_K_per_cm3": 1.4e+19, "conduction_bottom_at": "Γ", "distance_to_the_next_conduction_band_eV": 0.95, "hole_mass_mₑ": 1.1, "hole_masses_by_direction_mₑ": {"at 9° from a": 0.62, "along b": 1.3, "at 9° from the normal to the ab plane": 3.0}, "hole_density_of_states_mass_mₑ": 1.2, "effective_density_of_valence_states_at_300_K_per_cm3": 3.4e+19, "valence_top_at": "zone-boundary point k = (0.5, 0.5, −0.5)", "distance_to_the_next_valence_band_eV": 0.42}, "structure": {"cell": {"a": 5.838, "b": 3.473, "c": 5.945, "beta": 108.44}, "sites": [["Ca", "1a", 0, 0, 0], ["Ca", "1e", 0.5, 0.5, 0], ["Sc", "1f", 0, 0.5, 0.5], ["Pa", "1g", 0.5, 0, 0.5], ["N", "2m", 0.2453, 0, 0.7153], ["N", "2n", 0.2597, 0.5, 0.2832]], "relaxed_in": "r²SCAN", "starting_structure": "a calculated one from the Alexandria database"}, "ground_state": {"method": "r²SCAN", "program": "dft", "energy_above_hull_meV_per_atom": 52, "magnetic_order": "none"}, "run_times": {"this_property": ["r²SCAN single point with band energies (8 atoms, 80 k-points, bands at 126 k-points): 20 s on 4 vCPUs (Intel Xeon).", "r²SCAN single point with band energies, 4 runs (8 atoms, 80 k-points): from 4 s (bands at 289 k-points) to 9 s (bands at 320 k-points) on 16 vCPUs, summing to 29 s.", "BoltzTraP2, band interpolation and Boltzmann transport (8 atoms, 5 bands, 644 irreducible k-points): 9 s on 4 vCPUs (AMD EPYC).", "Together these used 9.7 vCPU-minutes."]}}